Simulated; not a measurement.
{"formula": "RbAcTiO4", "space_group": "P2_1/m", "property": "relaxed structure and formation energy", "method": {"name": "r²SCAN", "program": "dft", "known_error": "On oxides and halides in our tests, it missed measured formation enthalpies by 0.07 eV per atom and volumes by 1% on average."}, "notes": ["A learned potential took the relaxation's first steps, and DFT finished it. No distortion of lower symmetry was looked for, except any that an order of spins or orbitals brings, so the crystal may be unstable against one.", "The values with spin–orbit coupling rest on a further run, with no atom moved. All the others leave it out.", "The hull is built from a list of measured and predicted phases of these elements, in the same method. Most of those were relaxed by a learned potential and then loosely by DFT, which in a few left the potential's cell as it was.", "In our tests the cohesive energies of 22 transition metals missed by 0.4 eV per atom on average, and a compound carries its elements' errors in proportion.", "A label such as O1 counts that element's sites, in the structure's order.", "The formation energy is relative to bcc Rb, fcc Ac, ω-Ti (lower in r²SCAN than its usual form) and O₂ molecules.", "Our list of phases has no other structure of this formula, so none was compared.", "Actinium has no stable isotope, so this crystal is radioactive.", "In a wide-gap oxide of Ti, V, Nb, Ta, Mo or W, the gap in r²SCAN is typically 0 to 15% below the measured edge of absorption, by our tests."], "values": {"formation_energy_eV_per_atom": -3.119, "energy_above_hull_meV_per_atom": 96, "cohesive_energy_eV_per_atom": 6.02, "band_gap_eV": 4.26, "gap_is_direct": false, "least_direct_gap_eV": 4.32, "density_g_per_cm3": 4.49, "volume_Å3_per_atom": 22.42, "magnetic_order": "none", "formation_energy_with_spin_orbit_eV_per_atom": -3.117, "band_gap_with_spin_orbit_eV": 4.24, "least_direct_gap_with_spin_orbit_eV": 4.32, "dimensions_of_bonding": 3, "is_polar": false, "nearest_neighbours_Å": {"Ti–O": 1.79, "Ac–O": 2.48, "Rb–O": 2.84}, "neighbours": {"Rb": "6 O at 2.84 to 3.18 Å", "Ac": "6 O at 2.48 to 2.62 Å [2 more O at 3.37 Å]", "Ti": "4 O (1 at 1.79, 1 at 1.82 and 2 at 1.83 Å) [TiO₄ tetrahedron, angles 100 to 119°]", "O1": "1 Ti at 1.79 Å, 1 Ac at 2.60 Å and 1 Rb at 2.84 Å", "O2": "1 Ti at 1.82 Å, 1 Ac at 2.53 Å and 3 Rb (1 at 2.85 and 2 at 3.18 Å)", "O3": "1 Ti at 1.83 Å, 2 Ac at 2.48 and 2.62 Å and 1 Rb at 3.03 Å"}, "shortest_distances_of_other_pairs_Å": {"Ac–Ti": 3.28, "Rb–Ti": 3.59, "Rb–Ac": 3.86}, "lowest_mixture_of_other_formulas": [{"formula": "Rb2Ac2Ti3O10", "space_group": "I4/mmm", "share_of_atoms": 0.694, "formation_energy_eV_per_atom": -3.312, "structure_is_by_analogy": true}, {"formula": "Ac2O3", "space_group": "P-3m1", "share_of_atoms": 0.153, "formation_energy_eV_per_atom": -3.6, "structure_is_from": "the Materials Project"}, {"formula": "Rb6Ti2O7", "space_group": "P2_1/c", "share_of_atoms": 0.153, "formation_energy_eV_per_atom": -2.392, "structure_is_from": "the Materials Project"}], "energy_above_that_mixture_meV_per_atom": 96}, "structure": {"cell": {"a": 6.469, "b": 6.037, "c": 8.065, "beta": 94.75}, "sites": [["Rb", "2e", 0.1247, 0.25, 0.3773], ["Ac", "2e", 0.2959, 0.25, 0.9303], ["Ti", "2e", 0.7915, 0.25, 0.8477], ["O", "2e", 0.9328, 0.25, 0.0477], ["O", "2e", 0.9972, 0.25, 0.7068], ["O", "4f", 0.3899, 0.5169, 0.1587]], "relaxed_in": "r²SCAN", "before_relaxation": {"source": "a calculated one from the Alexandria database", "space_group": "P2_1/m", "cell": {"a": 6.431, "b": 6.17, "c": 7.952, "beta": 100.81}, "sites": [["Rb", "2e", 0.1576, 0.25, 0.3964], ["Ac", "2e", 0.2914, 0.25, 0.9381], ["Ti", "2e", 0.773, 0.25, 0.8388], ["O", "2e", 0.9401, 0.25, 0.048], ["O", "2e", 0.9705, 0.25, 0.6998], ["O", "4f", 0.413, 0.5199, 0.168]]}}, "notes_on_the_results": {"notes": ["Through its 6 O, Ac shares edges with 2 Ac and 2 Ti, and corners with 2 Ti. Through its 4 O, Ti shares edges with 2 Ac, and corners with 2 Ac. That count leaves out Rb.", "No moments survive from a start with parallel spins.", "The band gap is indirect, from a point near k = (0, 0.25, 0) to Γ. At their nearest, the two edges' k-points lie 0.26 Å⁻¹ apart. The least direct gap lies at Γ. Here k is in the reciprocal axes of the conventional cell."]}, "run_times": {"relaxation_and_ground_state": ["The learned potential PET-MAD, first guess at the structure, which DFT may not use (14 atoms): 17 s on 4 vCPUs (AMD EPYC).", "r²SCAN single point, 3 runs (14 atoms): from 20 s (24 k-points) to 47 s (120 k-points) on 4 vCPUs (Intel Xeon), summing to 1.9 min.", "r²SCAN relaxation, 2 runs (14 atoms, 36 k-points): 7 s (2 steps) and 91 s (23 steps) on 16 vCPUs.", "r²SCAN single point with band energies (14 atoms, 36 k-points, bands at 74 k-points): 16 s on 16 vCPUs (Intel Xeon).", "r²SCAN single point with band energies (14 atoms, 36 k-points, bands at 14 k-points): 25 s on 4 vCPUs (Intel Xeon).", "r²SCAN+SOC single point with band energies (14 atoms, 24 k-points, bands at 14 k-points): 68 s on 16 vCPUs (Intel Xeon).", "Together these used 59 vCPU-minutes."]}}